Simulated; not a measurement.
{"formula": "WO2IBr", "space_group": "Cc", "property": "refractive index and optical absorption", "method": {"name": "r²SCAN+rVV10 by independent particles, moved to HSE06's gap, without excitons, local fields, phonons or spin–orbit coupling", "program": "dft", "known_error": "In our tests on 54 crystals with direct gaps over 1.2 eV, it missed the refractive index measured below the gap by 3% on average, while Abbe numbers were about a quarter too high, and absorption near the edge was often only half the measured."}, "notes": ["Local fields would lower the index and the absorption most for light polarised perpendicular to its layers. In our tests on four layered semiconductors, that index less the one within the layers was 0.2 to 0.6 too high, so a large birefringence may be half the real one, and a small one many times too small or of the wrong sign. If p, d or f levels of W and I form a band edge, spin–orbit coupling mixes them, which can brighten a weak or forbidden transition, though not one that parity forbids, and can shrink the spread between polarisations.", "The onsets share the error of HSE06's gap. We have no test on such crystals, and in our tests on other compounds of early transition metals HSE06 was usually wider than the measured gap, mostly an edge of absorption, by 0.4 to 1.0 eV.", "The remaining notes are on the crystal's structure and ground state.", "With spin–orbit coupling a gap in r²SCAN+rVV10 is usually too narrow, so it needn't be nearer the real one than the gap without."], "caution": "Some of these results are doubtful; see the notes after them.", "structure": {"cell": {"a": 16.485, "b": 3.882, "c": 7.473, "beta": 103.08}, "sites": [["W", "4a", 0, 0.0653, 0], ["O", "4a", 0.0003, 0, 0.2502], ["O", "4a", 0.0005, 0.4821, 0.5003], ["I", "4a", 0.1665, -0.0082, 0.5831], ["Br", "4a", 0.3465, 0.5024, 0.9234]], "relaxed_in": "r²SCAN+rVV10", "starting_structure": "a calculated one from the Open Quantum Materials Database"}, "values": {"refractive_index_at_long_wavelengths": 2.97, "electronic_permittivity": 8.8, "refractive_index_at_589_nm": 3.25, "refractive_index_at_589_nm_by_polarisation": {"perpendicular to the bc plane": 3.05, "along b": 3.19, "along c": 3.85}, "birefringence_at_long_wavelengths": 0.857, "birefringence_at_589_nm": 0.795, "abbe_number": null, "onset_of_direct_absorption_at_1_per_μm_eV": 1.43, "onset_above_band_gap_eV": 0.44, "onset_of_direct_absorption_at_10_per_μm_eV": 1.56, "direct_absorption_at_589_nm_per_μm": 42, "efficiency_of_an_ideal_solar_cell_0.5_μm_thick_by_direct_absorption_percent": 20.9}, "ground_state": {"method": "r²SCAN+rVV10", "program": "dft", "energy_above_hull_meV_per_atom": 0, "magnetic_order": "none"}, "notes_on_the_results": {"notes": ["Every transition is moved up by 0.41 eV, which makes the least direct gap 1.03 eV, as in HSE06. The band gap in HSE06 is 0.99 eV, and without phonons nothing is absorbed between the two.", "The transition across r²SCAN+rVV10's least direct gap, at Γ, is weak: its Kane energy 2|p|²/m is 0.02 eV, as a mean over polarisations. The first transition at that point whose mean Kane energy is 1 eV or more lies 2.84 eV higher.", "Direct absorption that is under 1 per μm, but can still matter in a thick piece, begins at the least direct gap of 1.03 eV.", "Some polarisation reaches 1 per μm at 1.42 eV, and at 1.74 eV all of them do, a spread of 0.32 eV. The first polarisation lies perpendicular to the bc plane and the last along b, 90° apart.", "Up to 8 eV, the mean ε₂, smoothed by 0.1 eV, has peaks of 12 at 2.1 eV, 9.0 at 2.7 eV and 5.9 at 6.3 eV.", "Light of 589 nm lies above the direct gap, so the index there is the real part of a complex one, which we haven't tested and which can change fast with the wavelength. The mean index doesn't rise from 656 nm to 486, where it is 3.69 and 2.72, so it has no Abbe number.", "Sunlight (AM1.5G) offers 48.8 mA/cm² above the band gap of 0.99 eV, of which a film 500 nm thick on a mirror, with no reflection at its front, absorbs 32.8. With only the radiative loss of a perfect absorber with that gap, a film's efficiency would be 20.9%.", "Spin–orbit coupling, which is left out, narrows the least direct gap by 0.19 eV, and may move the onsets by as much.", "The remaining notes are on the crystal's structure and ground state.", "At its size, the gap in r²SCAN+rVV10 is typically 20 to 40% too narrow, by our tests, and can be under half the real one."]}, "run_times": {"this_property": ["HSE06 single point with band energies (10 atoms, 80 k-points, bands at 5 k-points): 59 s on 16 vCPUs (Intel Xeon).", "HSE06 single point (10 atoms, 80 k-points): 27 s on 16 vCPUs (Intel Xeon).", "r²SCAN+rVV10 single point with independent-particle optics (10 atoms, 162 k-points, 104 bands, k·p interpolation between the k-points): 2.8 min on 4 vCPUs (Intel Xeon).", "r²SCAN+rVV10 single point with independent-particle optics (10 atoms, 162 k-points, 1 k-point for the optics, 26 empty bands): 95 s on 4 vCPUs (Intel Xeon).", "Together these used 41 vCPU-minutes."]}}